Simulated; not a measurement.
{"material": "amorphous SiO₂/largely crystalline HfO₂ with an oxide layer of Ag", "family": "dipole layers between amorphous silica and largely crystalline hafnia", "design": {"dopant": "Ag", "codopant": null, "share": 50}, "added_cations_1e14_per_cm2": {"Ag": 7.26}, "method": "Learned potentials made this structure. NEP89 quenched the two films, and PET-MAD relaxed them, and then, with every mass set to 25 u, melted the middle of the stack at 5000 K, held it at 3200 K for 4.5 ps, cooled it to 1400 K in 9 ps and then to 100 K, and relaxed it. r²SCAN at 500 eV (PAW, Γ point, dipole correction) then relaxed it for up to 12 steps, towards 0.12 eV/Å. Atoms tagged 0 stayed where the potentials put them, and those tagged 2 moved as one body. The undoped stacks' and crystalline oxides' values were calculated beforehand in the DFT code, with the same PAW files. A threshold shift is the vacuum step of a blank, which is the same stack with a layer of HfO₂, less this stack's.", "check_against_measurements": "This method missed its check: for six elements, differences between mean shifts were 0.32 V off, where 0.25 was allowed and predicting no change gives 0.44. That supports a large change's direction, and not its size. The other quantities are unchecked. No measured shift was compared for Ag.", "limits": "There is no silicon channel, gate metal or fixed charge, and the layer was put at the interface by hand. The potentials have no explicit long-range electrostatics. PET-MAD's energies favour large dipoles more than r²SCAN's do, so it probably exaggerates differences between layers. The slab's free faces can set its gap. The melt's height is fixed by an assumed volume for each oxide, which the added thickness mostly repeats.", "note": "This is one small glass. Its step scatters from glass to glass by 0.6 to 1.2 V, depending on the layer, so only the mean of many is a prediction. A state's shares are as the DFT code divides it among the atoms, and another division would give other shares.", "zero_of_the_shifts": "The blank only adds HfO₂ to HfO₂, which should shift nothing, yet its vacuum step lies 0.26 ± 0.05 V from that of the stack with no layer, for an unknown cause. So the zero of these shifts is unsure by about that much, and those from the blank were mostly more negative than the measured ones.", "threshold_shift_of_all_cells_V": {"mean": -0.943, "standard_error": 0.082, "cells": 121, "mean_from_the_stack_with_no_layer": -0.669}, "r2SCAN": {"vacuum_step_hafnia_less_silica_eV": -1.051, "slab_gap_eV": 2.192, "highest_filled_state_shares": {"O": 0.46, "Si": 0.0, "Hf": 0.03, "Ag": 0.52}, "lowest_empty_state_shares": {"O": 0.36, "Si": 0.03, "Hf": 0.03, "Ag": 0.59}, "threshold_shift_V": 0.167, "largest_force_left_eV_per_angstrom": 0.285, "dopants": {"Ag": {"effective_coordination_number": 2.95, "oxygen_bond_angstrom": 2.276, "share_of_its_oxygens_on_Si": 0.4, "share_of_its_oxygens_on_Hf": 0.65}}, "Si_O_Si_bridges": 47, "oxygens_on_one_Si": 3, "O_O_bonds": 0}, "structure_from_the_learned_potentials": {"cell_angstrom": [10.5, 10.5, 29.0], "elements": "O Si O O O O Si O O O Si O O Si O O Si Si Si O O Si O O O Si Si O Si O O O Si O O Si Si O O Si O Si O Si O O O O Si Si O O Si O O Si O O Si O O O O O O O Si O O O Si O O O Hf O O O O O Hf O O Hf O O Hf O O O Hf O O O Hf O O O Hf O Hf O O O O O O O O O O O Hf O O Hf Hf Hf O O Hf O O Hf Hf Hf Hf Hf Hf Hf O O O Hf Hf Hf O O O O O O Hf O Ag O O Ag Ag Ag Ag O O Ag Ag Ag", "tags": "010010001011001101110100101100110100100110001000000100100001011101101111112212221112112212212112212111222112122222112122222121222111111121111212111111111111", "positions_angstrom": [[7.891, 5.193, 6.636], [9.322, 1.571, 10.729], [6.822, 0.282, 8.366], [1.609, 0.13, 8.316], [1.852, 1.526, 10.6], [0.536, 1.276, 6.195], [8.693, 3.921, 7.3], [8.406, 7.182, 8.337], [2.769, 8.997, 11.877], [0.491, 7.145, 8.23], [9.281, 4.576, 10.415], [7.778, 1.638, 10.201], [2.058, 3.404, 5.686], [9.74, 7.282, 9.276], [9.431, 6.249, 10.477], [7.0, 8.858, 10.226], [4.563, 2.6, 8.575], [1.796, 7.815, 12.531], [1.787, 4.988, 10.977], [7.722, 4.505, 11.058], [5.439, 8.671, 8.069], [9.674, 9.16, 11.692], [3.94, 5.146, 5.547], [1.858, 6.798, 5.957], [2.966, 5.224, 9.932], [4.308, 0.776, 6.246], [6.321, 5.297, 11.173], [0.366, 8.586, 12.628], [6.03, 9.64, 9.22], [7.02, 7.79, 6.163], [5.421, 8.896, 12.328], [3.826, 1.601, 12.491], [7.302, 1.797, 8.632], [9.874, 8.684, 10.143], [4.41, 7.724, 5.802], [0.564, 7.515, 6.633], [6.883, 8.296, 11.742], [9.622, 7.086, 6.005], [4.414, 2.258, 5.497], [3.032, 2.385, 11.346], [9.631, 0.302, 11.695], [1.221, 1.483, 9.119], [6.127, 2.892, 8.672], [3.434, 6.524, 6.283], [5.368, 4.544, 12.226], [3.928, 3.719, 7.62], [5.436, 10.142, 5.889], [4.317, 1.161, 7.838], [8.194, 6.815, 6.757], [3.628, 3.622, 6.031], [8.135, 2.38, 7.348], [1.585, 6.432, 11.706], [0.884, 2.815, 6.615], [3.536, 6.479, 7.893], [10.116, 1.417, 9.342], [1.424, 10.497, 6.694], [8.848, 4.271, 8.861], [2.868, 0.084, 5.958], [5.616, 8.594, 6.452], [9.548, 2.971, 11.494], [0.703, 9.109, 6.376], [6.698, 6.734, 11.837], [2.358, 3.77, 11.936], [4.746, 10.096, 10.157], [10.112, 3.799, 6.527], [4.036, 2.651, 10.086], [4.101, 6.208, 9.39], [1.507, 2.741, 8.132], [5.57, 5.561, 9.704], [8.261, 8.756, 12.427], [4.198, 8.924, 11.155], [4.139, 7.568, 10.293], [2.724, 3.51, 19.663], [1.454, 9.861, 16.996], [10.076, 0.596, 21.973], [8.328, 9.98, 21.686], [6.83, 0.531, 19.875], [6.576, 9.658, 23.498], [8.327, 7.257, 21.494], [8.324, 2.007, 21.487], [9.899, 10.17, 16.78], [1.179, 6.546, 17.679], [7.958, 0.273, 17.564], [4.825, 8.511, 23.075], [2.739, 1.896, 16.475], [9.984, 5.943, 19.873], [1.325, 8.512, 23.079], [1.324, 4.734, 21.689], [4.822, 4.985, 18.394], [4.825, 9.981, 21.684], [8.325, 3.258, 23.073], [6.855, 3.244, 19.622], [8.326, 4.732, 21.687], [2.476, 0.661, 19.416], [6.1, 10.168, 18.184], [3.076, 1.965, 23.442], [3.08, 7.217, 23.451], [0.996, 3.778, 17.849], [6.575, 5.846, 21.978], [6.794, 6.021, 19.899], [10.021, 6.698, 16.609], [8.442, 3.29, 17.602], [4.823, 4.733, 21.688], [6.572, 7.218, 23.446], [6.574, 1.966, 23.441], [3.046, 6.226, 19.876], [9.705, 8.72, 18.401], [4.822, 7.258, 21.491], [9.868, 1.363, 15.423], [4.823, 2.007, 21.487], [10.072, 1.964, 23.446], [1.325, 9.982, 21.686], [3.075, 0.596, 21.972], [1.322, 7.26, 21.497], [10.053, 0.677, 19.988], [8.297, 4.58, 19.215], [8.327, 8.51, 23.077], [1.39, 5.268, 19.171], [3.074, 9.658, 23.499], [1.322, 2.009, 21.489], [4.824, 3.258, 23.073], [10.077, 9.657, 23.502], [10.073, 7.215, 23.455], [10.079, 3.09, 16.51], [10.075, 5.848, 21.981], [1.079, 2.134, 19.378], [1.324, 3.26, 23.075], [6.577, 0.595, 21.971], [3.074, 5.848, 21.98], [8.459, 1.634, 19.205], [4.917, 10.168, 16.521], [4.189, 8.734, 18.643], [6.685, 8.32, 18.794], [8.444, 7.627, 19.375], [4.881, 6.962, 19.285], [4.801, 3.168, 19.473], [6.574, 4.406, 23.5], [4.837, 1.468, 18.432], [9.792, 3.317, 19.798], [9.758, 8.451, 15.72], [8.497, 6.227, 17.856], [10.074, 4.405, 23.503], [3.197, 0.281, 17.525], [3.073, 4.406, 23.503], [9.769, 2.231, 13.535], [2.525, 7.325, 13.897], [10.032, 4.954, 15.69], [3.265, 1.722, 14.48], [6.057, 2.374, 11.832], [4.635, 9.593, 14.453], [2.105, 8.546, 15.518], [0.465, 4.45, 10.28], [10.386, 1.473, 17.83], [3.997, 5.789, 13.277], [1.584, 8.668, 19.419], [3.582, 3.842, 16.943]]}, "structure_after_r2SCAN": {"cell_angstrom": [10.5, 10.5, 29.0], "elements": "O Si O O O O Si O O O Si O O Si O O Si Si Si O O Si O O O Si Si O Si O O O Si O O Si Si O O Si O Si O Si O O O O Si Si O O Si O O Si O O Si O O O O O O O Si O O O Si O O O Hf O O O O O Hf O O Hf O O Hf O O O Hf O O O Hf O O O Hf O Hf O O O O O O O O O O O Hf O O Hf Hf Hf O O Hf O O Hf Hf Hf Hf Hf Hf Hf O O O Hf Hf Hf O O O O O O Hf O Ag O O Ag Ag Ag Ag O O Ag Ag Ag", "tags": "010010001011001101110100101100110100100110001000000100100001011101101111112212221112112212212112212111222112122222112122222121222111111121111212111111111111", "positions_angstrom": [[7.891, 5.193, 6.636], [9.296, 1.567, 10.723], [6.822, 0.282, 8.366], [1.609, 0.13, 8.316], [1.853, 1.533, 10.596], [0.536, 1.276, 6.195], [8.693, 3.921, 7.3], [8.406, 7.182, 8.337], [2.817, 9.005, 11.91], [0.491, 7.145, 8.23], [9.264, 4.585, 10.424], [7.753, 1.632, 10.207], [2.058, 3.404, 5.686], [9.74, 7.282, 9.276], [9.423, 6.262, 10.482], [7.016, 8.846, 10.203], [4.563, 2.6, 8.575], [1.838, 7.862, 12.596], [1.81, 5.011, 11.046], [7.692, 4.529, 11.057], [5.439, 8.671, 8.069], [9.692, 9.175, 11.671], [3.94, 5.146, 5.547], [1.858, 6.798, 5.957], [2.932, 5.28, 9.953], [4.308, 0.776, 6.246], [6.286, 5.304, 11.188], [0.387, 8.582, 12.58], [6.03, 9.64, 9.22], [7.02, 7.79, 6.163], [5.492, 8.964, 12.323], [3.837, 1.502, 12.398], [7.302, 1.797, 8.632], [9.87, 8.7, 10.12], [4.41, 7.724, 5.802], [0.564, 7.515, 6.633], [6.911, 8.288, 11.718], [9.622, 7.086, 6.005], [4.414, 2.258, 5.497], [3.052, 2.374, 11.319], [9.612, 0.314, 11.704], [1.221, 1.483, 9.119], [6.127, 2.892, 8.672], [3.434, 6.524, 6.283], [5.33, 4.553, 12.246], [3.928, 3.719, 7.62], [5.436, 10.142, 5.889], [4.317, 1.161, 7.838], [8.194, 6.815, 6.757], [3.628, 3.622, 6.031], [8.135, 2.38, 7.348], [1.697, 6.412, 11.88], [0.884, 2.815, 6.615], [3.536, 6.479, 7.893], [10.116, 1.414, 9.349], [1.424, 10.497, 6.694], [8.848, 4.271, 8.861], [2.868, 0.084, 5.958], [5.616, 8.594, 6.452], [9.49, 2.998, 11.437], [0.703, 9.109, 6.376], [6.652, 6.743, 11.857], [2.403, 3.756, 11.95], [4.757, 10.112, 10.156], [10.112, 3.799, 6.527], [4.036, 2.691, 10.072], [4.088, 6.233, 9.401], [1.507, 2.741, 8.132], [5.543, 5.56, 9.719], [8.287, 8.738, 12.413], [4.235, 8.948, 11.176], [4.166, 7.591, 10.313], [4.292, 4.405, 19.14], [3.087, 10.705, 16.567], [11.666, 1.459, 21.5], [9.919, 10.843, 21.213], [8.402, 1.356, 19.4], [8.167, 10.521, 23.025], [9.918, 8.12, 21.021], [9.914, 2.87, 21.014], [11.494, 10.928, 16.426], [2.759, 7.323, 17.087], [9.558, 1.085, 17.11], [6.416, 9.374, 22.602], [4.202, 2.808, 16.29], [11.589, 6.793, 19.399], [2.915, 9.376, 22.606], [2.915, 5.597, 21.216], [6.421, 5.861, 17.925], [6.416, 10.844, 21.211], [9.915, 4.121, 22.6], [8.435, 4.101, 19.162], [9.916, 5.595, 21.214], [4.095, 1.522, 19.054], [7.707, 10.986, 17.711], [4.667, 2.828, 22.969], [4.67, 8.08, 22.978], [2.481, 4.658, 17.366], [8.166, 6.708, 21.505], [8.394, 6.865, 19.419], [11.669, 7.352, 15.914], [10.008, 4.05, 17.154], [6.414, 5.596, 21.214], [8.163, 8.081, 22.973], [8.165, 2.829, 22.968], [4.635, 7.12, 19.377], [11.328, 9.66, 18.118], [6.412, 8.121, 21.018], [11.52, 2.048, 14.992], [6.414, 2.87, 21.014], [11.662, 2.827, 22.972], [2.915, 10.845, 21.213], [4.665, 1.459, 21.499], [2.912, 8.123, 21.023], [11.653, 1.554, 19.534], [9.905, 5.407, 18.707], [9.917, 9.373, 22.604], [2.982, 6.147, 18.665], [4.664, 10.522, 23.026], [2.912, 2.872, 21.016], [6.414, 4.121, 22.6], [11.668, 10.52, 23.029], [11.663, 8.078, 22.982], [11.634, 3.811, 16.044], [11.665, 6.711, 21.508], [2.666, 3.002, 18.905], [2.914, 4.123, 22.602], [8.168, 1.458, 21.498], [4.664, 6.711, 21.506], [10.038, 2.46, 18.754], [6.488, 11.103, 16.042], [5.85, 9.648, 18.18], [8.323, 9.121, 18.251], [10.079, 8.425, 18.871], [6.511, 7.824, 18.811], [6.4, 4.037, 19.009], [8.165, 5.269, 23.027], [6.434, 2.344, 17.994], [11.378, 4.161, 19.338], [11.247, 9.239, 15.387], [10.2, 7.024, 17.335], [11.665, 5.268, 23.03], [4.806, 1.128, 17.177], [4.664, 5.269, 23.029], [10.676, 2.603, 13.205], [2.535, 7.523, 14.032], [11.464, 5.558, 15.099], [3.988, 2.252, 14.309], [6.089, 2.373, 11.963], [5.872, 10.481, 14.123], [3.466, 9.285, 15.053], [0.469, 4.496, 10.374], [11.972, 2.279, 17.402], [3.968, 5.699, 13.514], [3.13, 9.547, 18.994], [5.058, 4.826, 16.461]]}, "run_times": ["melt and quench of 2 cells with the learned potential PET-MAD, 64 runs (156 atoms): 2,082 to 5,046 s each on 4 vCPUs (AMD EPYC, Intel Xeon).", "r²SCAN relaxation, 124 runs (156 atoms): 103 to 966 s each on 16 vCPUs (AMD EPYC, Intel Xeon).", "HSE06 single point, 4 runs (156 atoms): 426 to 676 s each on 16 vCPUs (AMD EPYC, Intel Xeon)."]}